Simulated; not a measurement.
{"formula": "AuInS", "space_group": "P2_1/c", "property": "lattice thermal conductivity", "of": {"temperature_K": 300}, "method": {"name": "the phonons' Boltzmann equation with three-phonon, four-phonon and isotope scattering, and wave-like tunnelling between branches, on forces from r²SCAN", "program": "The DFT code, phono3py 4.13 and FourPhonon 1.3, with our own scripts for the force constants", "known_error": "In our test of r²SCAN near 300 K on 44 crystals that are bonded in three dimensions, it lay typically 13% above single crystals' measured values and 50% above polycrystals', and one in ten was off by a factor of 2."}, "notes": ["The crystal is taken as perfectly ordered, and any mixing of its elements on one kind of site, as in a solid solution, would usually lower the conductivity, and greatly if their masses differ widely.", "The conductivity is a mean over directions, for the perfect lattice as it is at 0 K, whether or not that survives to this temperature.", "The force constants were fitted to the forces in 118 randomly displaced supercells, with Born charges found by perturbation theory with r²SCAN.", "The strongest bonds set the cubic forces' share, which says little of a loosely held atom.", "The carriers' medians are weighted by the heat that each mode carries, and that of the free path needn't be the product of the other two. These medians follow whichever modes still carry the heat, so more scattering can raise them.", "The carriers' speed along a direction is only its part that way, and the figures that name no direction are of the mean.", "Branches are counted from the lowest at each wavevector.", "The phonons' mesh has 729 wavevectors, and a listed mode's share of the heat is that of all its equivalent wavevectors together. The modes nearest Γ also stand for the longer waves that the mesh misses, so their shares, and those of the lowest frequencies, depend on the mesh.", "Tunnelling between branches is in the conductivity, and is left out of the shares of the heat and of the medians.", "The grains' walls are taken to scatter every phonon. The values by axis within one grain include tunnelling.", "Wavevectors q are in the reciprocal axes of the conventional cell.", "The values leave out spin–orbit coupling.", "The remaining notes are on the crystal's structure and ground state.", "The gap in r²SCAN is typically 20 to 30% too narrow, by our tests."], "caution": "Some of these results are doubtful; see the notes after them.", "values": {"conductivity_W_per_m_K": 7.6, "conductivity_by_axis_W_per_m_K": {"a": 10, "b": 9.0, "c": 4.4}, "principal_conductivities_W_per_m_K": [3.6, 9.0, 10], "isotopically_pure_conductivity_W_per_m_K": 7.6, "conductivity_in_100_nm_grains_W_per_m_K": 3.8, "conductivity_by_axis_within_one_100_nm_grain_W_per_m_K": {"a": 5.1, "b": 4.8, "c": 2.1}, "frequency_below_which_heat_is_carried_in_100_nm_grains_cm-1": {"50%": 43, "90%": 101}, "percent_of_heat_by_the_lowest_three_branches_in_100_nm_grains": 48, "lattice_thermal_diffusivity_mm2_per_s": 4.5, "isochoric_heat_capacity_MJ_per_m3_K": 1.68, "heat_carriers": {"median_free_path_nm": 97, "median_speed_km_per_s": 1.5, "median_lifetime_ps": 53, "percent_of_heat_capacity_that_carries_half_the_heat": 1.2}, "heat_carriers_along_the_best_direction": {"median_speed_km_per_s": 1.3, "median_lifetime_ps": 48, "percent_of_heat_capacity_that_carries_half_the_heat": 0.77}, "heat_carriers_along_the_worst_direction": {"median_speed_km_per_s": 0.96, "median_lifetime_ps": 100, "percent_of_heat_capacity_that_carries_half_the_heat": 0.27}, "frequency_below_which_heat_is_carried_cm-1": {"50%": 32, "90%": 82}, "percent_of_heat_by_frequency_cm-1": {"0 to 20": 27, "20 to 40": 40, "40 to 60": 19, "60 to 80": 4, "80 to 100": 5, "100 to 120": 2, "over 120": 4}, "percent_of_heat_by_branch": {"1": 21, "2": 31, "3": 14, "4": 7, "5": 5, "6": 3, "7 to 36": 17}, "modes_that_carry_the_most_heat": [{"branch": 2, "at": "q = (0, 0, 1/9)", "equivalent_wavevectors": 2, "frequency_cm-1": 7, "speed_km_per_s": 1.9, "lifetime_ps": 1400, "percent_of_heat": 4.9}, {"branch": 3, "at": "q = (0, 1/9, 1/9)", "equivalent_wavevectors": 4, "frequency_cm-1": 27, "speed_km_per_s": 3.8, "lifetime_ps": 90, "percent_of_heat": 2.2}, {"branch": 2, "at": "q = (1/9, 1/9, 0)", "equivalent_wavevectors": 4, "frequency_cm-1": 19, "speed_km_per_s": 2.2, "lifetime_ps": 240, "percent_of_heat": 2.1}, {"branch": 3, "at": "q = (0, 1/9, 0)", "equivalent_wavevectors": 2, "frequency_cm-1": 25, "speed_km_per_s": 4.2, "lifetime_ps": 110, "percent_of_heat": 2.0}, {"branch": 2, "at": "q = (1/9, 1/9, −1/9)", "equivalent_wavevectors": 4, "frequency_cm-1": 18, "speed_km_per_s": 2.2, "lifetime_ps": 230, "percent_of_heat": 1.9}, {"branch": 3, "at": "q = (1/9, 0, −1/9)", "equivalent_wavevectors": 2, "frequency_cm-1": 26, "speed_km_per_s": 4.5, "lifetime_ps": 74, "percent_of_heat": 1.5}, {"branch": 1, "at": "q = (1/9, 0, −1/9)", "equivalent_wavevectors": 2, "frequency_cm-1": 10, "speed_km_per_s": 1.6, "lifetime_ps": 530, "percent_of_heat": 1.4}, {"branch": 3, "at": "q = (0, 0, 1/9)", "equivalent_wavevectors": 2, "frequency_cm-1": 12, "speed_km_per_s": 2.1, "lifetime_ps": 310, "percent_of_heat": 1.3}], "heat_capacity_weighted_anharmonic_linewidth_percent_of_frequency": 0.96, "cubic_forces_at_classical_thermal_displacements_percent_of_harmonic": 20, "four_phonon_percent_of_heat_carrying_phonons_scattering": 9, "tunnelling_percent_of_conductivity": 1}, "structure": {"cell": {"a": 6.608, "b": 6.419, "c": 7.206, "beta": 114.58}, "sites": [["Au", "4e", 0.2342, 0.2417, 0.2561], ["In", "4e", 0.3674, 0.6139, 0.1963], ["S", "4e", 0.1397, 0.6263, 0.8017]], "relaxed_in": "r²SCAN", "starting_structure": "a calculated one from the Alexandria database"}, "ground_state": {"method": "r²SCAN", "program": "dft", "energy_above_hull_meV_per_atom": 42, "magnetic_order": "none"}, "notes_on_the_results": {"notes": ["The direction of the lowest principal value lies 4° from the normal to a and b.", "The conductivity would be 11% higher without four-phonon scattering, and 1% lower in the relaxation-time approximation.", "Our own correction for the longest sound waves, which phono3py's mesh samples poorly, gives 12% of the conductivity.", "By the fitted force constants, the lowest optical mode at Γ is 30 cm⁻¹, moving the atoms mostly along b, with 67% of its kinetic energy on Au and 26% on In; and the lowest mode of the waves that double the cell, at q = (0, 0, 1/2), is 24 cm⁻¹, moving the atoms mostly along b, with 64% of its kinetic energy on Au and 29% on In. Under 40 cm⁻¹ the fit can be off by tens of cm⁻¹, and can hide a weak instability. A mode can be low because its atoms are heavy, so these shares needn't show which atom is held most loosely.", "A separate calculation of its harmonic spectrum, by frozen waves, found no imaginary mode at its own wavevectors."]}, "run_times": {"this_property": ["Drawing of randomly displaced supercells: 1 s on 4 vCPUs (AMD EPYC).", "r²SCAN single point, 102 runs: from 7 s (48 atoms, 6 k-points) to 37 s (60 atoms, 16 k-points) on 16 vCPUs, summing to 24 min.", "r²SCAN single point, 20 runs (36 atoms): from 20 s (2×2×2 k-mesh) to 27 s (9 k-points) on 4 vCPUs (AMD EPYC), summing to 8.2 min.", "r²SCAN DFPT permittivity and Born charges with their ground state (12 atoms, 90 k-points, 7×7×7 k-mesh for the density and further k-points of its own for the field's response): 1.8 min on 16 vCPUs (AMD EPYC).", "phono3py and FourPhonon, phonon Boltzmann transport with three-phonon scattering and randomly sampled four-phonon processes, after a fit of force constants to given forces (12 atoms, 729 three-phonon q-points): 6.4 min on 16 vCPUs (Intel Xeon).", "Together these used 9.0 vCPU-hours."]}}